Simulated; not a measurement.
{"formula": "Ca2HgSn", "space_group": "Fm-3m", "property": "effective masses", "method": {"name": "r²SCAN without spin–orbit coupling or phonons, as the bare bands' conductivity masses, averaged over each edge's carriers at 300 K", "program": "The DFT code and BoltzTraP2 26.3.1", "known_error": "Our tests don't cover masses that fail their checks, or that are from a gap under 0.1 eV."}, "notes": ["Carrier masses, by BoltzTraP2 on the DFT code's bands in r²SCAN without spin–orbit coupling, whose gap is 0.15 eV. They are averaged over the carriers in all of a band edge's valleys at 300 K, with one relaxation time. Below, k is in the reciprocal axes of the conventional cell. The figures in these notes are only a guide, and aren't given as values.", "The remaining notes are on the crystal's structure and ground state.", "With spin–orbit coupling a gap in r²SCAN is usually too narrow, so it needn't be nearer the real one than the gap without."], "caution": "Some of these results are doubtful; see the notes after them.", "structure": {"cell": {"a": 7.647}, "sites": [["Ca", "8c", 0.25, 0.25, 0.25], ["Hg", "4a", 0, 0, 0], ["Sn", "4b", 0.5, 0.5, 0.5]], "relaxed_in": "r²SCAN", "starting_structure": "a calculated one from the Open Quantum Materials Database"}, "values": {"electron_mass_mₑ": null, "hole_mass_mₑ": null}, "ground_state": {"method": "r²SCAN", "program": "dft", "energy_above_hull_meV_per_atom": 0, "magnetic_order": "none"}, "notes_on_the_results": {"notes": ["Electrons, whose edge lies at a point near k = (0.46, 0.46, 0): 0.20 mₑ in all directions. Their band comes within 0.02 eV of that edge at L, where the gap counts as direct. Their density-of-states mass, with all bands and valleys, is 3.66 mₑ. At the edge's own wavevector, the next band lies 1.11 eV higher. Among the states within 0.1 eV of the edge, that vertical distance falls to zero.", "Holes, whose edge lies at a point near k = (0.4, 0.4, 0.4): 0.095 mₑ in all directions. Their band comes within 0.02 eV of that edge at L, where the gap counts as direct. Their density-of-states mass, with all bands and valleys, is 0.82 mₑ. At the edge's own wavevector, the next band lies 1.05 eV lower. Among the states within 0.1 eV of the edge, that vertical distance falls to about 0.81 eV.", "The interpolation failed our checks on a uniform k-mesh of 512 points, so these masses are from one of 3,375, with any finer points near the band edges.", "These masses aren't settled, since they fail our usual checks: an interpolated band edge lies 19 meV from the calculated one.", "The remaining notes are on the crystal's structure and ground state.", "In r²SCAN, a gap as narrow as this crystal's is often half the real one, or less.", "Spin–orbit coupling takes the ground state's density of states at the Fermi level from 0.00 to 0.03 per eV per atom."]}, "run_times": {"this_property": ["r²SCAN single point with band energies, 18 runs (4 atoms, 6×6×6 k-mesh): from 4 s (bands at 2 k-points) to 23 s (bands at 320 k-points) on 4 vCPUs (Intel Xeon), summing to 3.9 min.", "r²SCAN single point with band energies, 7 runs (4 atoms, 6×6×6 k-mesh): from 6 s (bands at 743 k-points) to 23 s (bands at 1,067 k-points) on 16 vCPUs, summing to 90 s.", "BoltzTraP2, band interpolation and Boltzmann transport (4 atoms, 4 bands, 623 irreducible k-points): 22 s on 4 vCPUs (Intel Xeon).", "BoltzTraP2, band interpolation and Boltzmann transport, 2 runs (4 atoms, 4 bands): 2.0 min (1,721 irreducible k-points) and 14 min (4,713 irreducible k-points) on 32 vCPUs (AMD EPYC).", "Together these used 9.3 vCPU-hours."]}}